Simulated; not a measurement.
{"formula": "PbCe2Cl2", "space_group": "P-3m1", "property": "refractive index and optical absorption", "method": {"name": "r²SCAN+rVV10 by independent particles, moved to HSE06's gap, without excitons, local fields, phonons or spin–orbit coupling", "program": "dft", "known_error": "We have no test on magnets, and in our tests on 54 other crystals with direct gaps over 1.2 eV, it missed the refractive index measured below the gap by 3% on average."}, "notes": ["In a magnet one shift for all transitions is crude, and those within an ion's own shell, which colour many such crystals, are missing. With Pb, spin–orbit coupling could lower the edge by anything from almost nothing to about 1.2 eV, and no value from this spectrum is corrected for that. If p, d or f levels of Pb form a band edge, spin–orbit coupling mixes them, which can brighten a weak or forbidden transition, though not one that parity forbids. r²SCAN+rVV10 misplaces the f levels of Ce, so the transitions from or to them are unreliable.", "Spin–orbit coupling, which is left out, splits a partly filled f shell, and may change the gap and this spectrum markedly.", "The onsets share the error of HSE06's gap. We have no test on such magnets, and in our tests on 44 magnetic insulators of 3d metals HSE06 missed the measured gap by 0.7 eV on average.", "The remaining notes are on the crystal's structure and ground state.", "r²SCAN leaves the 4f electron of trivalent Ce at the Fermi level, which can make an insulator a metal. A partly filled 4f shell has several states in r²SCAN, and a calculation can end in one that is up to 0.1 eV per atom above the lowest.", "Beside the open 4f shell of trivalent Ce, Eu or Yb, the gap in r²SCAN+rVV10 usually opens at the 4f levels, and was 4 to 8 times too narrow in our tests on five oxides.", "With spin–orbit coupling a gap in r²SCAN+rVV10 is usually too narrow, so it needn't be nearer the real one than the gap without.", "r²SCAN+rVV10 can choose the wrong magnetic order, or give one to a crystal that really has none."], "caution": "Some of these results are doubtful; see the notes after them.", "structure": {"cell": {"a": 4.639, "c": 8.044}, "sites": [["Ce", "2d", "1/3", "2/3", 0.2248], ["Pb", "1a", 0, 0, 0], ["Cl", "2d", "1/3", "2/3", 0.6199]], "relaxed_in": "r²SCAN+rVV10", "starting_structure": "a guess, made by putting other elements into a structure that a learned potential had relaxed, and scaling its cell"}, "values": {"refractive_index_at_long_wavelengths": 3.54, "electronic_permittivity": 12.5, "refractive_index_at_589_nm": 2.56, "refractive_index_at_589_nm_by_polarisation": {"across c": 2.09, "along c": 3.34}, "birefringence_at_long_wavelengths": 0.374, "birefringence_at_589_nm": 1.286, "abbe_number": null, "onset_of_direct_absorption_at_1_per_μm_eV": 0.9, "onset_above_band_gap_eV": 0.19, "onset_of_direct_absorption_at_10_per_μm_eV": 1.04, "direct_absorption_at_589_nm_per_μm": 38, "efficiency_of_an_ideal_solar_cell_0.5_μm_thick_by_direct_absorption_percent": 20.6}, "ground_state": {"method": "r²SCAN+rVV10", "program": "dft", "energy_above_hull_meV_per_atom": 22, "magnetic_order": "antiferromagnetic"}, "notes_on_the_results": {"notes": ["Every transition is moved up by 0.04 eV, which makes the least direct gap 0.72 eV, as in HSE06. That is also its band gap, to within 0.02 eV.", "The transition across r²SCAN+rVV10's least direct gap is forbidden or nearly so: its Kane energy 2|p|²/m is under 0.01 eV. The first transition at that point whose mean Kane energy is 1 eV or more lies 2.68 eV higher.", "The polarisations' onsets lie close together: their spread, from where one reaches 1 per μm to where all do, is 0.02 eV.", "Up to 8 eV, the mean ε₂, smoothed by 0.1 eV, has peaks of 11 at 1.2 eV, 14 at 1.7 eV, 7.7 at 4.4 eV and 7.8 at 5.7 eV.", "Light of 589 nm lies above the direct gap, so the index there is the real part of a complex one, which we haven't tested and which can change fast with the wavelength. The mean index doesn't rise from 656 nm to 486, where it is 2.91 and 2.01, so it has no Abbe number.", "Sunlight (AM1.5G) offers 60.2 mA/cm² above the band gap of 0.71 eV, of which a film 500 nm thick on a mirror, with no reflection at its front, absorbs 52.2. With only the radiative loss of a perfect absorber with that gap, a film's efficiency would be 20.6%.", "The order of its spins splits polarisations that the given structure makes alike, so the spread of the onsets is unsure, and the birefringence may owe something to that order.", "Where absorption is strong near so narrow a direct gap, a small error in that gap changes the index greatly, even at long wavelengths. So the index, the permittivity and any birefringence may be far off.", "The remaining notes are on the crystal's structure and ground state.", "The crystal's relaxation moved far from the starting structure.", "The crystal's strongest bonds, judged by their lengths, formed layers before its relaxation, and now form a three-dimensional network."]}, "run_times": {"this_property": ["HSE06 single point with band energies, 2 runs (20 atoms, 16 k-points, bands at 6 k-points, spin-polarised): 11 to 22 min each on 32 vCPUs (Intel Xeon).", "PBEsol+U single point, 2 runs (20 atoms, 4 k-points, spin-polarised): 33 to 89 s each on 4 vCPUs (Intel Xeon).", "PBEsol+U single point, with its SCF unconverged (20 atoms, 4 k-points, spin-polarised): 25 min on 4 vCPUs (Intel Xeon).", "PBEsol+U search for the lowest filling of the orbitals (20 atoms, 4 k-points, spin-polarised, light settings): 2.4 min on 4 vCPUs (Intel Xeon).", "r²SCAN+rVV10 single point with independent-particle optics, 2 runs (20 atoms, 72 k-points, spin-polarised): 15 min (1 k-point for the optics, 128 empty bands) and 83 min (201 empty bands, k·p interpolation between the k-points) on 16 vCPUs (Intel Xeon).", "Together these used 46 vCPU-hours."]}}